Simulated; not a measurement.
{"title": "On α-AlF₃(01-12) at its fivefold site, one Al atom takes 1 N₂H₄", "sort": "ligand addition", "process": "A model of a step in thermal atomic layer etching. Materials and reagents are varied systematically, so this pair needn't be a known or workable etch.", "surface": "α-AlF₃(01-12) at its fivefold site. The reacting atom is one of the top Al atoms, chosen for its low coordination. It starts with 5 F as neighbours, of which no F is terminal.", "notation": "Each energy is that of its equation's right side less the left, so it's negative where energy is released. What isn't in square brackets is a gas.", "series": [{"series": "On fluorides and fluorinated surfaces, a metal atom takes 1 N₂H₄", "what_changes": "the surface", "here": "α-AlF₃(01-12) at its fivefold site"}, {"series": "On surfaces of AlF₃, a metal atom takes 1 N₂H₄", "what_changes": "the face or the site", "here": "α-AlF₃(01-12) at its fivefold site"}, {"series": "On α-AlF₃(01-12) at its fivefold site, one Al atom takes 1 of a neutral base", "what_changes": "the ligand", "here": "N₂H₄"}, {"series": "On α-AlF₃(01-12) at its fivefold site, one Al atom takes one N₂H₄ after another", "what_changes": "their number", "here": 1}], "method": {"slab": "The slab was cut from the crystal, at r²SCAN+rVV10's lattice, as a stoichiometric and nonpolar one whose ending the learned potential PET-MAD chose. Both its sides were relaxed in r²SCAN+rVV10 before its lowest atoms were held. For this record DFT relaxed all but the 56 held atoms of the slab's 192 (Al₄₈F₁₄₄), in a periodic cell of 13.87 by 13.87 Å at 88° (1.92 nm²) that is 30 Å high.", "dft": "Plane-wave PAW DFT in our DFT code, with a cutoff of 570 eV (around which the plane waves fade out), the Γ point alone, Gaussian smearing of 0.02 eV and a dipole correction. Each gas is one molecule in a box, at the same cutoff. Structures were converged on r²SCAN+rVV10's own forces, to 0.03 eV/Å unless a doubt says otherwise, by our optimiser, in which a learned potential only chooses the next point. Each energy is then a single point with a search for lower electronic states, magnetic ones included. The values in HSE06-D3(BJ), rev-vdW-DF2, RPBE and ωB97M-V are such single points on r²SCAN+rVV10's structures, and not those methods' own minima or saddles. RPBE has no dispersion term, so can put a state that dispersion binds, as it does a large adsorbed molecule, far too high.", "search": "Each changed surface was searched with the potential PET-MAD-S 1.6, learned from r²SCAN without spin, with D3(BJ) added, in 144 to 576 relaxations from random starts, short hot dynamics, ligands placed anew and hops of anions. Only forms in which every ligand is whole and bonded to the reacting atom, and no other metal atom has moved by over 1.6 Å, were counted. Those counts include a deeper search, from new starts and with more moves of anions, for the surface without its Al atom and 3 F. The vacancy was also searched without the limit on moves. More starts were then made from these states' forms and their relatives' (with other ligands, or more or fewer, on this slab or a like one), and most were first relaxed and ranked with a second learned potential. Such a start led DFT to the given form of [the surface with 1 N₂H₄ on its Al atom] and [the surface without its Al atom and 3 F, with its other metal atoms free to change sites]. This record's counts and times leave out that ranking, and the starts that weren't kept. Molecules' shapes and spins were searched with the learned potential OrbMol-v2. DFT relaxed the lowest one or few of each, and its own lowest is given. A lower form may exist.", "crystal": "The bulk crystal is AlF₃ in the space group R-3c, relaxed in r²SCAN+rVV10, with a 5×5×5 mesh of k-points."}, "known_errors": ["This sort of step hasn't been checked against measurements on surfaces.", "A search with twice the effort and another seed led DFT to a form of one of the changed surfaces over 0.1 eV lower in 11 of 46 repeated cases (by up to 1.33 eV). Those repeats were made without any deeper search. On halides, slabs with 1.5 to 2.1 times the atoms changed 12 cases' energies by 0.076 eV on average (2.1% of their mean size), and by at most 0.22. VASP, on the same structures and where it found the same total moments, changed 26 cases' energies by 0.035 eV on average (1.3% of their mean size), and by at most 0.18. A finer k-mesh changed 24 cases' energies by 0.007 eV on average (0.2% of their mean size), and by at most 0.08.", "With two or more ligands on the atom, one search alone can miss a far lower form. ", "Molecules and crystals passed our check of the changes between like cases, against measured or tabulated enthalpies, which include the vibrations that these energies lack. r²SCAN+rVV10's mean errors, with their shares of the enthalpies' mean size, were 0.17 eV (5%) for 19 sublimations of halides, 0.10 eV (9%) for 13 gaseous dimers and adducts, 0.31 eV (33%) for 9 gas reactions that each exchange two to four F for Cl (half of it from InF₃ alone) and 0.33 eV (35%) for 4 reactions that form gaseous acetylacetonates. In the first two groups its values mostly lie above the enthalpies. On r²SCAN+rVV10's structures the four shares were 4, 8, 50 and 52% in HSE06-D3(BJ); 11, 10, 39 and 46% in rev-vdW-DF2; 43, 42, 41 and 53% in RPBE; 4, 5, 35 and 24% in ωB97M-V.", "Energies are electronic ones, extrapolated to no smearing, with no zero-point, thermal or entropy terms and no spin–orbit coupling. They hold for this slab and coverage, and the slab's size wasn't varied for this case.", "These are differences between minima. No barrier was calculated, nor any decomposition of the ligands, and each gas is the one written molecule, though some would condense or form larger ones."], "values": [{"quantity": "energy to take up the last ligand", "definition": "[the starting surface] + N₂H₄ → [the surface with 1 N₂H₄ on its Al atom]", "eV": {"r²SCAN+rVV10": -2.7, "HSE06-D3(BJ)": -2.45, "rev-vdW-DF2": -2.44, "RPBE": -1.48, "ωB97M-V": -2.61}, "agreement": "The 4 methods with dispersion agree on the sign, and span 0.26 eV, or 10% of r²SCAN+rVV10's value. RPBE, without dispersion, has the same sign as r²SCAN+rVV10."}, {"quantity": "energy for the atom to leave with its ligands", "definition": "[the surface with 1 N₂H₄ on its Al atom] → [the surface without its Al atom and 3 F] + AlF₃(N₂H₄)", "eV": {"r²SCAN+rVV10": 6.48, "HSE06-D3(BJ)": 5.88, "rev-vdW-DF2": 5.48, "RPBE": 3.26, "ωB97M-V": 6.26}, "agreement": "The 4 methods with dispersion agree on the sign, and span 1.00 eV, or 15% of r²SCAN+rVV10's value. RPBE, without dispersion, has the same sign as r²SCAN+rVV10."}, {"quantity": "energy for the atom to leave as its plain halide", "definition": "[the starting surface] → [the surface without its Al atom and 3 F] + AlF₃", "eV": {"r²SCAN+rVV10": 5.7, "HSE06-D3(BJ)": 5.23, "rev-vdW-DF2": 4.76, "RPBE": 3.24, "ωB97M-V": 5.46}, "agreement": "The 4 methods with dispersion agree on the sign, and span 0.94 eV, or 16% of r²SCAN+rVV10's value. RPBE, without dispersion, has the same sign as r²SCAN+rVV10."}, {"quantity": "energy of the whole removal from this site", "definition": "[the starting surface] + N₂H₄ → [the surface without its Al atom and 3 F] + AlF₃(N₂H₄)", "eV": {"r²SCAN+rVV10": 3.77, "HSE06-D3(BJ)": 3.43, "rev-vdW-DF2": 3.04, "RPBE": 1.78, "ωB97M-V": 3.65}, "agreement": "The 4 methods with dispersion agree on the sign, and span 0.73 eV, or 19% of r²SCAN+rVV10's value. RPBE, without dispersion, has the same sign as r²SCAN+rVV10."}, {"quantity": "energy of the vacancy's healing", "definition": "[the surface without its Al atom and 3 F] → [the surface without its Al atom and 3 F, with its other metal atoms free to change sites]", "eV": {"r²SCAN+rVV10": -0.71, "HSE06-D3(BJ)": -0.54, "rev-vdW-DF2": -0.72, "RPBE": -0.78, "ωB97M-V": -0.74}, "agreement": "The 4 methods with dispersion agree on the sign, and span 0.20 eV, or 28% of r²SCAN+rVV10's value. RPBE, without dispersion, has the same sign as r²SCAN+rVV10."}, {"quantity": "energy of the whole removal from the bulk crystal", "definition": "[one Al atom's share of the bulk crystal] + N₂H₄ → AlF₃(N₂H₄)", "eV": {"r²SCAN+rVV10": 1.51, "HSE06-D3(BJ)": 1.33, "rev-vdW-DF2": 1.11, "RPBE": 0.36, "ωB97M-V": 1.45}, "agreement": "The 4 methods with dispersion agree on the sign, and span 0.40 eV, or 26% of r²SCAN+rVV10's value. RPBE, without dispersion, has the same sign as r²SCAN+rVV10."}], "notes": ["With 1 N₂H₄, 1 of the surface's own F has gone to a new site, and that state's energy includes this, on which the methods can differ much.", "The energies of leaving and removal are to the vacancy at the atom's own site. Adding the energy of healing gives them once its neighbours have moved."], "states": {"about": "All of these are r²SCAN+rVV10's, unless a key names another method. An atom's number is its place in the cell, and a bonded neighbour is any atom within about 1.3 times the sum of the covalent radii. A slab's gap and edges are those of the whole thin slab at its k-points, surface states and underside included, so they aren't the material's own. Where a molecule has no bound empty level, its LUMO is a state of its box. The dipole is the whole cell's, and is positive where its positive end is on top. Numbers differ from state to state. Positions are those of the reacting atom, its ligands and their bonded neighbours, or of the atoms around a vacancy, with the vacuum along +z.", "each": [{"state": "the starting surface", "formula": "Al₄₈F₁₄₄", "bonded_neighbours_Å": {"Al16": "F102 1.73, F103 1.75, F101 1.76, F100 1.76, F104 1.76"}, "bonds_that_tie_it_to_the_surface_Å": {"Al16": [1.73, 1.75, 1.76, 1.76, 1.76]}, "bader_charges_e": {"Al16": 2.66}, "gap_eV": {"r²SCAN+rVV10": 6.76, "HSE06-D3(BJ)": 8.2}, "band_edges_from_the_vacuum_eV": {"r²SCAN+rVV10": {"highest_filled": -10.18, "lowest_empty": -3.42}, "HSE06-D3(BJ)": {"highest_filled": -11.37, "lowest_empty": -3.17}}, "dipole_e_Å": 0.0, "positions_Å": "Al16 10.92 3.88 14.53; F100 12.66 4.09 14.42; F101 10.80 5.52 15.13; F102 10.51 4.20 12.88; F103 9.29 3.56 15.10; F104 11.20 2.14 14.41"}, {"state": "the surface with 1 N₂H₄ on its Al atom", "formula": "Al₄₈N₂H₄F₁₄₄", "other_starts_relaxed_by_dft_lie_higher_by_eV": [0.13, 0.13, 0.18], "bonded_neighbours_Å": {"Al16": "F103 1.77, F102 1.78, F100 1.78, F101 1.79, F104 1.83, N193 2.11"}, "bonds_that_tie_it_to_the_surface_Å": {"Al16": [1.77, 1.78, 1.78, 1.79, 1.83]}, "ligands'_bonds_to_metal_atoms_Å": ["N₂H₄: N193–Al16 2.11, N194–Al18 2.08"], "rise_from_its_starting_place_Å": 0.07, "bader_charges_e": {"Al16": 2.64, "N193": -0.85, "sum over the ligands": 0.09}, "gap_eV": {"r²SCAN+rVV10": 6.59, "HSE06-D3(BJ)": 7.97}, "band_edges_from_the_vacuum_eV": {"r²SCAN+rVV10": {"highest_filled": -9.1, "lowest_empty": -2.51}, "HSE06-D3(BJ)": {"highest_filled": -10.27, "lowest_empty": -2.3}}, "dipole_e_Å": 1.05, "positions_Å": "Al16 10.97 3.79 14.60; Al18 10.86 0.44 14.64; F100 12.70 4.11 14.35; F101 10.80 5.48 15.14; F102 10.55 4.19 12.92; F103 9.26 3.47 14.97; F104 11.32 2.08 14.05; N193 11.23 2.80 16.45; N194 10.61 1.46 16.43; H195 12.24 2.70 16.63; H196 10.85 3.32 17.24; H197 10.90 0.96 17.26; H198 9.59 1.56 16.51"}, {"state": "N₂H₄", "formula": "N₂H₄", "other_starts_relaxed_by_dft_lie_higher_by_eV": [0.12], "bader_charges_e": {"N1": -0.69}}, {"state": "the surface without its Al atom and 3 F", "formula": "Al₄₇F₁₄₁", "other_starts_relaxed_by_dft_lie_higher_by_eV": [0.11, 0.18, 0.31], "bonded_neighbours_Å": {"F100": "Al14 1.70", "F101": "Al17 1.64", "Al35": "F176 1.64, F146 1.74, F91 1.78, F103 1.85, F141 1.87", "Al15": "F174 1.64, F98 1.77, F97 1.80, F99 1.82, F137 1.84", "Al17": "F101 1.64, F60 1.76, F114 1.81, F64 1.83, F102 1.83", "Al44": "F179 1.64, F171 1.72, F166 1.77, F167 1.85, F172 1.88", "F99": "Al43 1.78, Al15 1.82", "Al43": "F170 1.73, F168 1.75, F172 1.76, F169 1.77, F99 1.78"}, "gap_eV": {"r²SCAN+rVV10": 6.02, "HSE06-D3(BJ)": 7.42}, "dipole_e_Å": 0.46, "positions_Å": "Al15 11.12 7.30 14.75; Al17 10.87 0.34 14.80; Al35 7.53 3.87 14.70; Al43 14.56 7.33 14.50; Al44 14.53 3.80 14.86; F99 12.89 7.02 15.03; F100 10.51 4.28 12.85; F101 11.01 1.89 15.33"}, {"state": "AlF₃(N₂H₄)", "formula": "AlN₂H₄F₃", "bonded_neighbours_Å": {"Al1": "F3 1.65, F2 1.66, F4 1.66, N5 1.97"}, "bader_charges_e": {"Al1": 2.6, "F2": -0.88, "F3": -0.88, "F4": -0.88, "N5": -0.9}, "homo_lumo_gap_eV": {"r²SCAN+rVV10": 6.58, "HSE06-D3(BJ)": 7.17}, "positions_Å": "Al1 7.82 8.70 9.10; F2 6.55 9.11 8.12; F3 7.47 8.17 10.62; F4 9.18 9.63 8.91; N5 8.43 7.10 8.13; N6 8.78 7.45 6.74; H7 7.74 6.36 8.06; H8 9.26 6.66 8.52; H9 7.94 7.91 6.38; H10 9.45 8.21 6.84"}, {"state": "AlF₃", "formula": "AlF₃", "bonded_neighbours_Å": {"Al1": "F4 1.63, F3 1.63, F2 1.63"}, "bader_charges_e": {"Al1": 2.6, "F4": -0.87}}, {"state": "the surface without its Al atom and 3 F, with its other metal atoms free to change sites", "formula": "Al₄₇F₁₄₁", "other_starts_relaxed_by_dft_lie_higher_by_eV": [0.34, 0.46, 0.76, 0.89], "bonded_neighbours_Å": {"Al44": "F101 1.77, F100 1.78, F99 1.81, F91 1.90, F102 1.93, F142 1.97", "F102": "Al17 1.89, Al44 1.93", "F99": "Al44 1.81, Al15 1.90", "F100": "Al44 1.78, Al14 1.80", "F101": "Al44 1.77, Al35 1.84", "Al35": "F177 1.63, F175 1.81, F104 1.82, F178 1.83, F101 1.84", "Al16": "F136 1.76, F149 1.78, F105 1.80, F178 1.82, F104 1.82, F103 1.83", "Al33": "F171 1.63, F148 1.77, F147 1.80, F172 1.81, F166 1.89"}, "gap_eV": {"r²SCAN+rVV10": 6.68, "HSE06-D3(BJ)": 8.1}, "dipole_e_Å": 0.27}]}, "run_times": ["r²SCAN+rVV10 relaxation in our DFT code, with the learned potential PET-MAD choosing the steps, 14 runs (188 to 198 atoms): 57 to 247 s each on 16 vCPUs (AMD EPYC, AMD EPYC 9755, Intel Xeon, Intel Xeon 6975P-C).", "r²SCAN+rVV10 single point in our DFT code, with a search for lower electronic states, 14 runs (188 to 198 atoms): 75 to 251 s each on 16 vCPUs (AMD EPYC, AMD EPYC 9755, Intel Xeon, Intel Xeon 6975P-C).", "search for low forms with the learned potential PET-MAD and D3(BJ), 3 runs (188 to 198 atoms): 3,185 to 7,490 s each on 16 vCPUs (AMD EPYC).", "search for low forms with the learned potential PET-MAD and D3(BJ), 3 runs (188 to 192 atoms): 2,976 to 3,801 s each on 32 vCPUs (AMD EPYC).", "rev-vdW-DF2 single point in our DFT code, with a search for lower electronic states, 4 runs (188 to 198 atoms): 57 to 162 s each on 16 vCPUs (AMD EPYC, AMD EPYC 9755).", "RPBE single point in our DFT code, with a search for lower electronic states, 4 runs (188 to 198 atoms): 40 to 115 s each on 16 vCPUs (AMD EPYC, AMD EPYC 9755).", "HSE06-D3(BJ) single point in our DFT code, with a search for lower electronic states, 2 runs (188 to 192 atoms): 16 to 24 s each on one H200.", "ωB97M-V single point in our DFT code, with a search for lower electronic states, 2 runs (188 to 192 atoms): 45 to 52 s each on one H200.", "HSE06-D3(BJ) single point in our DFT code, with a search for lower electronic states, 2 runs (188 to 198 atoms): 29 to 30 s each on one H100.", "ωB97M-V single point in our DFT code, with a search for lower electronic states, 2 runs (188 to 198 atoms): 46 to 50 s each on one H100.", "search for a molecule's low forms with the learned potential OrbMol-v2, 3 runs (4 to 10 atoms): 16 to 21 s each on 8 vCPUs (AMD EPYC, Intel Xeon).", "r²SCAN+rVV10 relaxation of a molecule in our DFT code, with the learned potential OrbMol-v2 choosing the steps, 4 runs (4 to 10 atoms): 13 to 35 s each on 16 vCPUs (AMD EPYC).", "r²SCAN+rVV10 single point of a molecule in our DFT code, with a search for lower electronic states, 4 runs (4 to 10 atoms): 27 to 90 s each on 8 vCPUs (AMD EPYC, Intel Xeon).", "rev-vdW-DF2 single point of a molecule in our DFT code, with a search for lower electronic states, 3 runs (4 to 10 atoms): 18 to 45 s each on 8 vCPUs (AMD EPYC).", "RPBE single point of a molecule in our DFT code, with a search for lower electronic states, 3 runs (4 to 10 atoms): 10 to 32 s each on 8 vCPUs (AMD EPYC, Intel Xeon).", "HSE06-D3(BJ) single point of a molecule in our DFT code, with a search for lower electronic states, 2 runs (4 to 6 atoms): 20 to 21 s each on 8 vCPUs (AMD EPYC).", "ωB97M-V single point of a molecule in our DFT code, with a search for lower electronic states, 2 runs (4 to 6 atoms): 63 to 74 s each on 8 vCPUs (AMD EPYC).", "HSE06-D3(BJ) single point of a molecule in our DFT code, with a search for lower electronic states (10 atoms): 10 s on one H100.", "ωB97M-V single point of a molecule in our DFT code, with a search for lower electronic states (10 atoms): 17 s on one H100.", "r²SCAN+rVV10 single point of the bulk crystal in our DFT code, with a search for lower electronic states (8 atoms): 4 s on 16 vCPUs (AMD EPYC).", "rev-vdW-DF2 single point of the bulk crystal in our DFT code, with a search for lower electronic states (8 atoms): 4 s on 16 vCPUs (AMD EPYC).", "RPBE single point of the bulk crystal in our DFT code, with a search for lower electronic states (8 atoms): 3 s on 16 vCPUs (AMD EPYC).", "HSE06-D3(BJ) single point of the bulk crystal in our DFT code, with a search for lower electronic states (8 atoms): 42 s on 16 vCPUs (AMD EPYC).", "ωB97M-V single point of the bulk crystal in our DFT code, with a search for lower electronic states (8 atoms): 23 s on one H200."]}